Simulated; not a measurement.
{"formula": "SrAg3Sb2", "space_group": "C2/m", "property": "plasma frequency and Fermi velocity", "method": {"name": "r²SCAN+rVV10", "program": "The DFT code and BoltzTraP2 26.3.1", "known_error": "In our tests on 28 metals, its plasma frequencies missed the measured ones by 13% in the median and were mostly too high, most of all in the magnets Fe and FeSn, at 1.7 and 2.6 times the measured."}, "notes": ["BoltzTraP2 interpolated the bands from 516 irreducible k-points. The sums over the Fermi surface are at 300 K, without spin–orbit coupling. The plasma frequency is Drude's, unscreened. All electrons are taken to have one mean free path λ, which isn't calculated. Correlations that make electrons heavier are left out."], "structure": {"cell": {"a": 17.401, "b": 4.552, "c": 8.172, "beta": 115.38}, "sites": [["Sr", "4i", 0.1402, 0, 0.0631], ["Ag", "4i", 0.0537, 0, 0.4062], ["Ag", "4i", 0.3054, 0, 0.5346], ["Ag", "4i", 0.4042, 0, 0.3347], ["Sb", "4i", 0.2047, 0, 0.7253], ["Sb", "4i", 0.4786, 0, 0.8076]], "relaxed_in": "r²SCAN+rVV10", "starting_structure": "a calculated one from the Alexandria database"}, "values": {"plasma_frequency_eV": 2.71, "rms_fermi_velocity_1e5_m_per_s": 5.2, "resistivity_times_mean_free_path_1e-16_ohm_m2": 39.6, "lowest_plasma_frequency_eV": 1.5, "highest_plasma_frequency_eV": 3.24, "resistivity_times_mean_free_path_along_best_axis_1e-16_ohm_m2": 29.7, "resistivity_times_mean_free_path_along_worst_axis_1e-16_ohm_m2": 86.1}, "ground_state": {"method": "r²SCAN+rVV10", "program": "dft", "energy_above_hull_meV_per_atom": 36, "magnetic_order": "none"}, "notes_on_the_results": {"notes": ["The plasma frequency is 3.24 eV along b, 3.03 at 5° from c and 1.50 at 5° from the normal to the bc plane, with a root mean square of 2.71. On their own k-mesh, these sums have 0.25 states per eV and atom at the Fermi level.", "The resistivity times λ is 29.7 × 10⁻¹⁶ Ω m² along b, 32.8 at 4° from c and 86.1 at 4° from the normal to the bc plane, with a harmonic mean of 39.6."]}, "run_times": {"this_property": ["r²SCAN+rVV10 single point with band energies, 5 runs (12 atoms, 160 k-points): from 12 s (bands at 72 k-points) to 55 s (bands at 239 k-points) on 16 vCPUs, summing to 3.1 min.", "BoltzTraP2, band interpolation and Boltzmann transport, 3 runs (12 atoms, 4 bands): from 3 s (72 irreducible k-points) to 5 s (516 irreducible k-points) on 4 vCPUs (AMD EPYC), summing to 13 s.", "Together these used 50 vCPU-minutes."]}}